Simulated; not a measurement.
{"formula": "RbLiCoO3", "space_group": "Cmcm", "property": "effective masses", "method": {"name": "r²SCAN+U without spin–orbit coupling or phonons, as the bare bands' conductivity masses, averaged over each edge's carriers at 300 K", "program": "The DFT code and BoltzTraP2 26.3.1"}, "notes": ["A carrier's mass is the harmonic mean over directions.", "The distance to the next band is the least at one k-point, among the states within 0.1 eV of the edge.", "The moments are held in their order, which a real crystal may have lost at 300 K. Another order, even of nearly the same energy, can halve or double a heavy mass.", "Values are capped at 50 mₑ. A heavier mass is only rough, and the interpolation's noise can make it far too light.", "These masses can depend strongly on the U, and with the same U two codes differed by a quarter in one of our tests. Real carriers in such a crystal may hop as small polarons, which are left out.", "Coordinates of k are in the reciprocal axes of the conventional cell.", "The remaining notes are on the crystal's structure and ground state.", "In our tests on oxides, the gap in r²SCAN with a U missed measured ones by 0.5 eV on average, and was about as often too wide as too narrow.", "r²SCAN+U can choose the wrong magnetic order, or give one to a crystal that really has none."], "caution": "Some of these results are doubtful; see the notes after them.", "values": {"electron_mass_mₑ": 1.5, "electron_masses_by_direction_mₑ": {"along c": 0.86, "along a": 1.2, "along b": "over 50"}, "electron_density_of_states_mass_mₑ": 4.0, "effective_density_of_conduction_states_at_300_K_per_cm3": 2e+20, "conduction_bottom_at": "zone-boundary point k = (0.5, 0.5, 0.5)", "distance_to_the_next_conduction_band_of_its_spin_eV": 1.17, "hole_mass_mₑ": 8.6, "hole_masses_by_direction_mₑ": {"along c": 6.9, "along a": 7.9, "along b": 13}, "hole_density_of_states_mass_mₑ": 15, "effective_density_of_valence_states_at_300_K_per_cm3": 1.4e+21, "valence_top_at": "zone-boundary point k = (0.5, 0.5, 0.5)", "distance_to_the_next_valence_band_of_its_spin_eV": 0.27}, "structure": {"cell": {"a": 5.507, "b": 10.102, "c": 5.377}, "sites": [["Rb", "4c", 0, 0.2328, 0.25], ["Li", "4c", 0, 0.9242, 0.25], ["Co", "4c", 0, 0.5507, 0.25], ["O", "4c", 0, 0.7251, 0.25], ["O", "8e", 0.276, 0, 0]], "relaxed_in": "r²SCAN+U (U = 2.3 eV on Co)", "starting_structure": "a calculated one from the Alexandria database"}, "ground_state": {"method": "r²SCAN+U", "program": "dft", "energy_above_hull_meV_per_atom": 100, "magnetic_order": "antiferromagnetic"}, "notes_on_the_results": {"notes": ["Electrons, whose edge lies at the zone-boundary point k = (0.5, 0.5, 0.5): 0.86 mₑ along c, 1.18 along a and 2200 along b, with a harmonic mean of 1.49. Their density-of-states mass, with all bands and valleys, is 3.96 mₑ. At the edge's own wavevector, the next band of its spin lies 1.30 eV higher. Among the states within 0.1 eV of the edge, that vertical distance falls to about 1.17 eV.", "The gap of these bands, 0.63 eV, is well under HSE06's, 1.89, but HSE06 can overstate the gaps of such compounds, so either may be the nearer."], "on_the_method": {"known_error": "We have no test on magnets or on bands as narrow as its holes', whose masses depend strongly on the functional and the U, and whose real carriers often hop as small polarons."}}, "run_times": {"this_property": ["r²SCAN+U single point with band energies, 5 runs (12 atoms, 256 k-points, spin-polarised): from 23 s (bands at 69 k-points) to 76 s (bands at 320 k-points) on 16 vCPUs (Intel Xeon), summing to 4.3 min.", "BoltzTraP2, band interpolation and Boltzmann transport (12 atoms, 8 bands, 570 irreducible k-points): 9 s on 4 vCPUs (AMD EPYC).", "Together these used 69 vCPU-minutes."]}}